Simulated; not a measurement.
{"formula": "VMnIr2", "space_group": "Pmm2", "property": "relaxed structure and formation energy", "method": {"name": "r²SCAN", "program": "dft", "known_error": "On magnetic metals in our tests, it missed measured formation enthalpies by 0.08 eV per atom and volumes by 2% on average. Its competing phases and elements may have used any of our builds. Put on one zero, their energies agreed within 0.13 meV per atom in nine of ten, but about one magnetic run in fifty ended in another state."}, "notes": ["A learned potential took the relaxation's first steps, and DFT finished it. No distortion of lower symmetry was looked for, except any that an order of spins or orbitals brings, so the crystal may be unstable against one.", "The values with spin–orbit coupling rest on a further run, with no atom moved and the spins started along c. All the others leave it out.", "The hull is built from a list of measured and predicted phases of these elements, in the same method. Most of those were relaxed by a learned potential and then loosely by DFT, which in a few left the potential's cell as it was.", "In our tests the cohesive energies of 22 transition metals missed by 0.4 eV per atom on average, and a compound carries its elements' errors in proportion.", "The states at the Fermi level are averaged over about 0.1 eV.", "A label such as Ir1 counts that element's sites, in the structure's order.", "The formation energy is relative to bcc V, antiferromagnetic δ-Mn (lower in r²SCAN than its usual form) and fcc Ir.", "Our list of phases has no other structure of this formula, so none was compared.", "r²SCAN can give a metal moments that are too large, or that the real one lacks, and can choose the wrong order."], "values": {"formation_energy_eV_per_atom": -0.468, "energy_above_hull_meV_per_atom": 70, "cohesive_energy_eV_per_atom": 6.01, "band_gap_eV": 0.0, "states_at_fermi_level_per_eV_per_atom": 0.66, "unenhanced_sommerfeld_coefficient_mJ_per_K2_per_mol_of_atoms": 1.55, "density_g_per_cm3": 14.99, "volume_Å3_per_atom": 13.58, "magnetic_order": "antiferromagnetic", "kind_of_order_is_decided_in_this_method": true, "net_moment_μB_per_formula_unit": 0.0, "formation_energy_with_spin_orbit_eV_per_atom": -0.471, "band_gap_with_spin_orbit_eV": 0.0, "states_at_fermi_level_with_spin_orbit_per_eV_per_atom": 0.66, "dimensions_of_bonding": 3, "is_polar": true, "nearest_neighbours_Å": {"V–Ir": 2.6, "Mn–Ir": 2.62}, "neighbours": {"V": "8 Ir (2 at 2.60, 4 at 2.64 and 2 at 2.73 Å), 2 Mn at 2.73 Å and 2 V at 2.74 Å [anticuboctahedron]", "Mn": "8 Ir (4 at 2.62, 2 at 2.66 and 2 at 2.67 Å), 2 V at 2.73 Å and 2 Mn at 2.74 Å [anticuboctahedron]", "Ir1": "4 V (2 at 2.60 and 2 at 2.73 Å), 4 Mn at 2.62 Å and 4 Ir (2 at 2.74 and 2 at 2.77 Å) [anticuboctahedron]", "Ir2": "4 V at 2.64 Å, 4 Mn (2 at 2.66 and 2 at 2.67 Å) and 4 Ir (2 at 2.74 and 2 at 2.77 Å) [anticuboctahedron]"}, "lowest_mixture_of_other_formulas": [{"formula": "MnIr", "space_group": "P4/mmm", "share_of_atoms": 0.5, "formation_energy_eV_per_atom": -0.471, "structure_is_by_analogy": true}, {"formula": "VIr", "space_group": "Cmmm", "share_of_atoms": 0.5, "formation_energy_eV_per_atom": -0.605, "structure_is_from": "the Materials Project"}], "energy_above_that_mixture_meV_per_atom": 70}, "structure": {"cell": {"a": 2.737, "b": 4.335, "c": 4.58}, "sites": [["V", "1a", 0, 0, 0], ["Mn", "1b", 0, 0.5, 0.3617], ["Ir", "1c", 0.5, 0, 0.4839], ["Ir", "1d", 0.5, 0.5, 0.8602]], "relaxed_in": "r²SCAN", "before_relaxation": {"source": "a calculated one from the Open Quantum Materials Database", "space_group": "Pmm2", "cell": {"a": 2.7, "b": 4.227, "c": 4.607}, "sites": [["V", "1a", 0, 0, 0], ["Mn", "1b", 0, 0.5, 0.3303], ["Ir", "1c", 0.5, 0, 0.4758], ["Ir", "1d", 0.5, 0.5, 0.8424]]}}, "run_times": {"relaxation_and_ground_state": ["The learned potential PET-OMat, first guess at the structure, which DFT may not use (4 atoms): 5 s on 4 vCPUs (AMD EPYC).", "r²SCAN single point, 2 runs (4 atoms, spin-polarised): 39 s (168 k-points) and 71 s (576 k-points, light settings) on 4 vCPUs (Intel Xeon).", "r²SCAN relaxation, 6 runs (spin-polarised): from 16 s (4 atoms, 672 k-points, 7 steps) to 2.0 min (16 atoms, 162 k-points, 6 steps) on 16 vCPUs (Intel Xeon), summing to 6.1 min.", "r²SCAN single point, 10 runs (spin-polarised, light settings): from 18 s (4 atoms, 576 k-points) to 61 s (8 atoms, 288 k-points) on 4 vCPUs (Intel Xeon), summing to 5.9 min.", "r²SCAN single point, 6 runs (spin-polarised): from 23 s (16 atoms, 144 k-points, light settings) to 2.6 min (16 atoms, 1,024 k-points) on 16 vCPUs (Intel Xeon), summing to 6.1 min.", "r²SCAN single point with band energies (8 atoms, 2,048 k-points, bands at 367 k-points, spin-polarised): 1.8 min on 16 vCPUs (Intel Xeon).", "r²SCAN single point with density of states (8 atoms, 6×6×6 k-mesh, 12×12×12 k-mesh for the density of states, spin-polarised): 37 s on 16 vCPUs (Intel Xeon).", "r²SCAN+SOC single point with density of states (8 atoms, 6×6×6 k-mesh, 12×12×12 k-mesh for the density of states): 56 s on 16 vCPUs (Intel Xeon).", "Together these used 4.7 vCPU-hours."]}}